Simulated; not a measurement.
{"material": "monolayer SnS₂ on HfTe₂", "family": "contacts to monolayer semiconductors", "design": {"channel": "SnS2", "contact": "HfTe2", "face": null}, "system": "monolayer SnS₂ on HfTe₂", "channel": "SnS₂", "contact": "HfTe₂", "contact_structure": "1T", "contact_face": "(0001)", "method": "One unstrained sheet on a slab of the contact, relaxed in r²SCAN+rVV10 by our DFT code, with 0.1 eV of Gaussian smearing, from a structure that the learned potential PET-MAD had chosen and relaxed. The free sheet's HSE06 band edges, with spin–orbit shifts from r²SCAN in VASP, are placed by the electrostatic potential at the sheet's innermost atoms. The values are the cells' weighted mean.", "check_against_measurements": {"summary": "Against published spectra of 18 monolayers on clean conductors (such as those of Bruix et al.), hole barriers were 0.20 eV off (root mean square, and 0.64 at worst), and the change from one channel to another 0.13 eV off, while three monolayer transistors' electron barriers (Xing et al. and Liu et al.) were 0.16 to 0.63 eV under the calculated ones. The change from one contact to another is much less sure: in those spectra it was 0.23 eV off, no better than predicting no change (0.20), and in devices, mostly of thicker flakes that were calculated as one sheet, it was 0.34 eV off against 0.42, a gain that rests on one laboratory's series, with only 5 of 14 large calculated changes measured at half their size or more. One more measured contact gave no result, as its relaxation didn't settle. A later comparison, with one spectrum each of MoSSe, WSSe, PtTe₂, phosphorene, arsenene and PbI₂ (such as that of Sakano et al.), was worse: their hole barriers were 0.38 eV off (0.73 for phosphorene), and a change of channel 0.41 eV, against 0.73 for predicting none. Beyond those, only the dichalcogenides of Mo and W, PtSe₂, InSe and GaSe were compared. The other properties, the metallic compounds and most of the other contacts weren't.", "properties": {"electron barrier": {"bar": "missed, with an error of 0.23 eV in a change of contact in spectra, against 0.20 for predicting no change, though it met the bar in devices and, over all the spectra, for a change of channel", "least_change_taken_as_resolved": "0.45 eV"}, "hole barrier": {"bar": "missed, with an error of 0.23 eV in a change of contact in spectra, against 0.20 for predicting no change, though it met the bar in devices and, over all the spectra, for a change of channel", "least_change_taken_as_resolved": "0.45 eV"}}, "failed": {"a barrier's change between two contacts, against spectra": "an error in a change of 0.23 eV, against a bar of 0.40 and 0.20 for predicting no change, though it beat that against devices"}}, "limits": "This is an ideal, clean and static contact to an undoped sheet, unlike a metal that is evaporated straight onto one. The free sheet's edges are moved rigidly, which leaves out the contact's screening of the gap and the mixing of their states. Barriers read from transistors can be far lower. Only pure Fe, Co and Ni have spin, and no charge density wave is looked for, though a contact's free top layer can relax into one. The sheet can shift one thin slab's work function by up to about 0.3 eV.", "definitions": "The electron barrier is the sheet's conduction edge less the Fermi level, and the hole barrier the Fermi level less its valence edge. The spacing is between the two facing planes of atoms. The work of separation parts the two without letting either relax.", "free_sheet": {"structure": "1T", "lattice_A": [3.655, 3.655], "ionisation_energy_eV": 7.399, "electron_affinity_eV": 4.935}, "values": {"electron_barrier_eV": 0.267, "hole_barrier_eV": 2.197, "work_function_of_slab_underside_eV": 4.892, "vacuum_level_change_on_adding_sheet_eV": 0.315, "rigid_work_of_separation_J_per_m2": 0.22, "spacing_between_outer_planes_A": 3.537}, "cells": [{"contact_thickness": "2 layers", "contact_strains": [0.0019, 0.0019], "area_A2": 219.84, "weight": 1, "values": {"electron_barrier_eV": 0.267, "hole_barrier_eV": 2.197, "work_function_of_slab_underside_eV": 4.892, "vacuum_level_change_on_adding_sheet_eV": 0.315, "rigid_work_of_separation_J_per_m2": 0.22, "spacing_between_outer_planes_A": 3.537}, "largest_force_eV_per_A": 0.01, "structure_from_learned_potential": {"cell_A": [[-1.828, -15.827, 0.0], [12.793, -9.496, 0.0], [0.0, 0.0, 30.873]], "symbols": ["Sn", "S", "S", "Sn", "S", "S", "Sn", "S", "S", "Sn", "S", "S", "Sn", "S", "S", "Sn", "S", "S", "Sn", "S", "S", "Sn", "S", "S", "Sn", "S", "S", "Sn", "S", "S", "Sn", "S", "S", "Sn", "S", "S", "Sn", "S", "S", "Sn", "S", "S", "Sn", "S", "S", "Sn", "S", "S", "Sn", "S", "S", "Sn", "S", "S", "Sn", "S", "S", "Te", "Te", "Te", "Te", "Te", "Te", "Te", "Te", "Te", "Te", "Te", "Te", "Te", "Te", "Te", "Te", "Hf", "Hf", "Hf", "Hf", "Hf", "Hf", "Hf", "Hf", "Hf", "Hf", "Hf", "Hf", "Hf", "Hf", "Hf", "Hf", "Te", "Te", "Te", "Te", "Te", "Te", "Te", "Te", "Te", "Te", "Te", "Te", "Te", "Te", "Te", "Te", "Te", "Te", "Te", "Te", "Te", "Te", "Te", "Te", "Te", "Te", "Te", "Te", "Te", "Te", "Te", "Te", "Hf", "Hf", "Hf", "Hf", "Hf", "Hf", "Hf", "Hf", "Hf", "Hf", "Hf", "Hf", "Hf", "Hf", "Hf", "Hf", "Te", "Te", "Te", "Te", "Te", "Te", "Te", "Te", "Te", "Te", "Te", "Te", "Te", "Te", "Te", "Te"], "positions_A": [[4.561, -32.208, 22.402], [4.552, -30.095, 23.869], [6.386, -31.149, 20.951], [2.738, -29.036, 22.387], [2.736, -26.93, 23.848], [4.588, -27.982, 20.931], [0.908, -25.875, 22.381], [0.904, -23.772, 23.87], [2.727, -24.81, 20.922], [10.05, -35.368, 22.409], [10.047, -33.26, 23.873], [11.871, -34.309, 20.917], [8.224, -32.207, 22.408], [8.231, -30.096, 23.87], [10.047, -31.158, 20.916], [6.395, -29.038, 22.432], [6.396, -26.915, 23.865], [8.218, -28.001, 20.922], [4.566, -25.87, 22.388], [4.576, -23.773, 23.865], [6.394, -24.819, 20.902], [2.739, -22.71, 22.431], [2.745, -20.587, 23.869], [4.557, -21.674, 20.928], [0.912, -19.537, 22.405], [0.913, -17.43, 23.854], [2.75, -18.494, 20.914], [11.874, -32.206, 22.409], [11.866, -30.089, 23.861], [13.709, -31.144, 20.953], [10.052, -29.041, 22.381], [10.049, -26.93, 23.847], [11.884, -27.983, 20.905], [8.218, -25.877, 22.386], [8.206, -23.768, 23.864], [10.036, -24.802, 20.93], [6.398, -22.71, 22.385], [6.392, -20.597, 23.847], [8.237, -21.647, 20.923], [4.57, -19.545, 22.386], [4.562, -17.43, 23.854], [6.39, -18.484, 20.904], [2.739, -16.377, 22.384], [2.736, -14.271, 23.854], [4.565, -15.309, 20.913], [0.916, -13.215, 22.4], [0.919, -11.098, 23.86], [2.738, -12.162, 20.904], [11.874, -25.876, 22.386], [11.883, -23.775, 23.868], [13.694, -24.827, 20.911], [10.047, -22.708, 22.432], [10.043, -20.588, 23.87], [11.878, -21.661, 20.952], [8.222, -19.539, 22.382], [8.219, -17.442, 23.86], [10.059, -18.487, 20.917], [8.231, -18.993, 17.411], [5.039, -16.625, 17.414], [1.837, -14.231, 17.416], [-1.371, -11.861, 17.387], [8.694, -15.03, 17.388], [5.475, -12.668, 17.405], [2.292, -10.281, 17.412], [-0.908, -7.91, 17.414], [9.139, -11.074, 17.418], [5.949, -8.698, 17.418], [2.745, -6.335, 17.386], [-0.456, -3.954, 17.411], [9.601, -7.125, 17.417], [6.402, -4.729, 17.406], [3.193, -2.372, 17.414], [0.02, -0.004, 17.406], [9.609, -17.155, 15.666], [6.405, -14.777, 15.67], [3.205, -12.398, 15.663], [0.014, -10.021, 15.665], [10.063, -13.186, 15.666], [6.863, -10.819, 15.68], [3.672, -8.448, 15.667], [0.461, -6.07, 15.664], [10.522, -9.236, 15.68], [7.321, -6.86, 15.679], [4.123, -4.484, 15.67], [0.924, -2.118, 15.664], [9.142, -21.109, 15.666], [5.955, -18.73, 15.663], [2.752, -16.357, 15.685], [-0.443, -13.985, 15.671], [7.317, -16.877, 13.914], [4.116, -14.51, 13.921], [0.919, -12.13, 13.915], [10.514, -19.252, 13.914], [7.769, -12.916, 13.92], [4.58, -10.546, 13.918], [1.378, -8.174, 13.913], [10.972, -15.294, 13.914], [8.231, -8.965, 13.927], [5.038, -6.589, 13.92], [1.835, -4.216, 13.914], [11.426, -11.334, 13.918], [6.858, -20.84, 13.917], [3.657, -18.455, 13.921], [0.47, -16.086, 13.921], [10.057, -23.215, 13.92], [8.224, -18.993, 10.492], [5.026, -16.619, 10.492], [1.828, -14.245, 10.492], [-1.371, -11.871, 10.492], [8.681, -15.036, 10.492], [5.483, -12.662, 10.492], [2.284, -10.288, 10.492], [-0.914, -7.914, 10.492], [9.138, -11.079, 10.492], [5.94, -8.705, 10.492], [2.741, -6.331, 10.492], [-0.457, -3.957, 10.492], [9.595, -7.122, 10.492], [6.397, -4.748, 10.492], [3.198, -2.374, 10.492], [0.0, 0.0, 10.492], [9.595, -17.146, 8.749], [6.397, -14.772, 8.749], [3.198, -12.398, 8.749], [0.0, -10.024, 8.749], [10.052, -13.19, 8.749], [6.854, -10.816, 8.749], [3.655, -8.441, 8.749], [0.457, -6.067, 8.749], [10.509, -9.233, 8.749], [7.31, -6.859, 8.749], [4.112, -4.484, 8.749], [0.914, -2.11, 8.749], [9.138, -21.103, 8.749], [5.94, -18.729, 8.749], [2.741, -16.355, 8.749], [-0.457, -13.981, 8.749], [7.31, -16.883, 7.0], [4.112, -14.508, 7.0], [0.914, -12.134, 7.0], [10.509, -19.257, 7.0], [7.767, -12.926, 7.0], [4.569, -10.552, 7.0], [1.371, -8.178, 7.0], [10.966, -15.3, 7.0], [8.224, -8.969, 7.0], [5.026, -6.595, 7.0], [1.828, -4.221, 7.0], [11.422, -11.343, 7.0], [6.854, -20.84, 7.0], [3.655, -18.465, 7.0], [0.457, -16.091, 7.0], [10.052, -23.214, 7.0]]}, "structure_after_dft": {"cell_A": [[-1.828, -15.827, 0.0], [12.793, -9.496, 0.0], [0.0, 0.0, 30.873]], "symbols": ["Sn", "S", "S", "Sn", "S", "S", "Sn", "S", "S", "Sn", "S", "S", "Sn", "S", "S", "Sn", "S", "S", "Sn", "S", "S", "Sn", "S", "S", "Sn", "S", "S", "Sn", "S", "S", "Sn", "S", "S", "Sn", "S", "S", "Sn", "S", "S", "Sn", "S", "S", "Sn", "S", "S", "Sn", "S", "S", "Sn", "S", "S", "Sn", "S", "S", "Sn", "S", "S", "Te", "Te", "Te", "Te", "Te", "Te", "Te", "Te", "Te", "Te", "Te", "Te", "Te", "Te", "Te", "Te", "Hf", "Hf", "Hf", "Hf", "Hf", "Hf", "Hf", "Hf", "Hf", "Hf", "Hf", "Hf", "Hf", "Hf", "Hf", "Hf", "Te", "Te", "Te", "Te", "Te", "Te", "Te", "Te", "Te", "Te", "Te", "Te", "Te", "Te", "Te", "Te", "Te", "Te", "Te", "Te", "Te", "Te", "Te", "Te", "Te", "Te", "Te", "Te", "Te", "Te", "Te", "Te", "Hf", "Hf", "Hf", "Hf", "Hf", "Hf", "Hf", "Hf", "Hf", "Hf", "Hf", "Hf", "Hf", "Hf", "Hf", "Hf", "Te", "Te", "Te", "Te", "Te", "Te", "Te", "Te", "Te", "Te", "Te", "Te", "Te", "Te", "Te", "Te"], "positions_A": [[4.559, -32.207, 22.369], [4.559, -30.092, 23.834], [6.379, -31.155, 20.91], [2.738, -29.036, 22.358], [2.738, -26.928, 23.817], [4.584, -27.982, 20.896], [0.907, -25.876, 22.347], [0.903, -23.768, 23.827], [2.725, -24.816, 20.886], [10.051, -35.369, 22.359], [10.048, -33.261, 23.825], [11.874, -34.309, 20.878], [8.221, -32.209, 22.358], [8.228, -30.1, 23.826], [10.044, -31.155, 20.878], [6.396, -29.04, 22.379], [6.399, -26.92, 23.825], [8.224, -27.998, 20.885], [4.566, -25.872, 22.35], [4.571, -23.773, 23.825], [6.393, -24.819, 20.87], [2.736, -22.712, 22.379], [2.744, -20.594, 23.834], [4.558, -21.672, 20.894], [0.912, -19.538, 22.369], [0.914, -17.432, 23.826], [2.751, -18.493, 20.888], [11.872, -32.204, 22.359], [11.867, -30.092, 23.824], [13.707, -31.137, 20.91], [10.051, -29.042, 22.346], [10.046, -26.931, 23.816], [11.883, -27.981, 20.88], [8.218, -25.876, 22.349], [8.21, -23.764, 23.824], [10.036, -24.805, 20.894], [6.395, -22.711, 22.348], [6.395, -20.6, 23.816], [8.23, -21.644, 20.886], [4.568, -19.546, 22.357], [4.563, -17.431, 23.826], [6.386, -18.484, 20.88], [2.738, -16.378, 22.354], [2.736, -14.271, 23.826], [4.562, -15.309, 20.888], [0.914, -13.218, 22.368], [0.917, -11.097, 23.823], [2.738, -12.165, 20.88], [11.872, -25.876, 22.357], [11.877, -23.772, 23.833], [13.694, -24.829, 20.887], [10.047, -22.707, 22.379], [10.049, -20.59, 23.826], [11.886, -21.664, 20.91], [8.221, -19.54, 22.347], [8.222, -17.442, 23.823], [10.055, -18.49, 20.878], [8.225, -18.995, 17.357], [5.036, -16.628, 17.358], [1.836, -14.234, 17.359], [-1.377, -11.865, 17.335], [8.693, -15.029, 17.335], [5.474, -12.667, 17.345], [2.292, -10.288, 17.358], [-0.91, -7.913, 17.367], [9.138, -11.075, 17.358], [5.949, -8.703, 17.359], [2.746, -6.341, 17.334], [-0.455, -3.953, 17.357], [9.597, -7.128, 17.357], [6.402, -4.734, 17.346], [3.19, -2.374, 17.358], [0.014, -0.008, 17.346], [9.601, -17.15, 15.616], [6.398, -14.774, 15.614], [3.198, -12.396, 15.601], [0.006, -10.018, 15.615], [10.058, -13.182, 15.608], [6.856, -10.815, 15.617], [3.663, -8.447, 15.608], [0.454, -6.067, 15.616], [10.513, -9.232, 15.616], [7.313, -6.857, 15.616], [4.115, -4.48, 15.614], [0.917, -2.113, 15.601], [9.134, -21.103, 15.608], [5.946, -18.726, 15.601], [2.744, -16.354, 15.627], [-0.451, -13.981, 15.615], [7.318, -16.881, 13.868], [4.113, -14.515, 13.871], [0.914, -12.131, 13.868], [10.512, -19.254, 13.87], [7.768, -12.923, 13.872], [4.576, -10.552, 13.865], [1.373, -8.178, 13.87], [10.97, -15.301, 13.87], [8.227, -8.968, 13.873], [5.032, -6.593, 13.872], [1.83, -4.224, 13.868], [11.425, -11.339, 13.865], [6.854, -20.842, 13.865], [3.654, -18.459, 13.871], [0.467, -16.089, 13.872], [10.055, -23.216, 13.872], [8.224, -18.993, 10.584], [5.026, -16.619, 10.584], [1.828, -14.245, 10.584], [-1.371, -11.871, 10.584], [8.681, -15.036, 10.584], [5.483, -12.662, 10.584], [2.284, -10.288, 10.584], [-0.914, -7.914, 10.584], [9.138, -11.079, 10.584], [5.94, -8.705, 10.584], [2.741, -6.331, 10.584], [-0.457, -3.957, 10.584], [9.595, -7.122, 10.584], [6.397, -4.748, 10.584], [3.198, -2.374, 10.584], [0.0, 0.0, 10.584], [9.595, -17.146, 8.845], [6.397, -14.772, 8.845], [3.198, -12.398, 8.845], [0.0, -10.024, 8.845], [10.052, -13.19, 8.845], [6.854, -10.816, 8.845], [3.655, -8.441, 8.845], [0.457, -6.067, 8.845], [10.509, -9.233, 8.845], [7.31, -6.859, 8.845], [4.112, -4.484, 8.845], [0.914, -2.11, 8.845], [9.138, -21.103, 8.845], [5.94, -18.729, 8.845], [2.741, -16.355, 8.845], [-0.457, -13.981, 8.845], [7.31, -16.883, 7.101], [4.112, -14.508, 7.101], [0.914, -12.134, 7.101], [10.509, -19.257, 7.101], [7.767, -12.926, 7.101], [4.569, -10.552, 7.101], [1.371, -8.178, 7.101], [10.966, -15.3, 7.101], [8.224, -8.969, 7.101], [5.026, -6.595, 7.101], [1.828, -4.221, 7.101], [11.422, -11.343, 7.101], [6.854, -20.84, 7.101], [3.655, -18.465, 7.101], [0.457, -16.091, 7.101], [10.052, -23.214, 7.101]]}}], "notes_on_the_results": {"notes": ["in the slab's own method the sheet's conduction edge lies at +0.04 eV from the Fermi level, so with 0.1 eV of smearing electrons enter that band and hold the Fermi level there; the electron barrier uses HSE06's edge with its spin–orbit shift, which lies at +0.23 eV from that one"]}, "run_times": ["starting structure from the learned potential PET-MAD (153 atoms): 32 s on 16 vCPUs (Intel Xeon).", "r²SCAN+rVV10 relaxation in our DFT code (153 atoms): 1,914 s on 60 vCPUs (AMD EPYC).", "r²SCAN+rVV10 single point in our DFT code (153 atoms): 426 s on 60 vCPUs (AMD EPYC).", "r²SCAN+rVV10 single points on the whole and its two parts in our DFT code (153 atoms): 932 s on 60 vCPUs (Intel Xeon)."]}